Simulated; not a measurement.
{"fragment": "CH3C", "formula": "C2H3", "face": "Pt(111)", "about": "Part of a network of reactions for the thermal atomic layer deposition of Pt on itself. The slab was cut from the crystal at rev-vdW-DF2's lattice (a = 3.954 Å), and is 6.8 Å thick, with its lowest 50% of atoms held. In rev-vdW-DF2's tests of this slab with Cl, CO and an adatom, a finer k-mesh than the energies' moved an energy of adsorption by up to 0.02 eV (1.5%), a wider cell (where the site was the same) by 0.03 eV (1.7%), and more held layers by 0.04 eV (2.7%), where the percentages are of those energies' mean size.", "method": "Plane-wave PAW DFT. rev-vdW-DF2 made the structures and vibrations, from starts that learned potentials proposed, and r²SCAN+rVV10, optB88-vdW and RPBE are single points on those structures. optB88-vdW is close kin to rev-vdW-DF2, so their agreement shows little, and RPBE has no dispersion, so it binds large fragments too weakly. A star marks what is adsorbed. Each fragment is alone in its cell on a clean face, where a film that grows is crowded and rough. Energies are electronic, with no zero-point energy unless they say so. The slab is Pt76, with its lowest 38 atoms held, in a cell of 1.29 nm² by 22.5 Å, with a dipole correction. Its k-mesh is 2×2 shifted for structures and 3×3 shifted for energies, which are extrapolated from a Gaussian smearing of 0.2 eV. Each energy had a search for lower electronic states. rev-vdW-DF2's also tested for a magnet, and the other methods have spin only where it found one. Free molecules and solids were relaxed in rev-vdW-DF2 too, in cells and meshes of their own, and each method has one cutoff for them and the slab. Atoms count as bonded within 1.22 times the sum of their covalent radii plus 0.1 Å, and hollows of different stacking aren't told apart. Wavenumbers are with the slab held still, so by the reduced mass the stretch of a bond to one of its atoms is too low, by up to about half where that atom is much the lighter.", "search": "The learned potential PET-MAD relaxed 40 starts, which were made by docking it at random sites. It then tried 16 changes to the lowest. Another learned potential relaxed 96 more starts. DFT relaxed 2 of the proposed structures.", "known_errors": ["Against 9 binding energies of H, O and small molecules on Ru, Rh and Ir, derived from measurements, the mean absolute error was 0.33 eV (29% of the mean size) in rev-vdW-DF2, 0.49 (43%) in r²SCAN+rVV10, 0.33 (29%) in optB88-vdW and 0.29 (25%) in RPBE. In rev-vdW-DF2, all of them were too strong. RPBE's error is mostly that of NH₃ and two alkanes, which it binds too weakly or not at all. In rev-vdW-DF2, 7 differences between them of over 0.2 eV (0.61 on average) were 25% off, and 100% had the right sign. So rev-vdW-DF2 missed our pass mark (0.2 eV and 25%, with differences under 50% off and 85% right in sign). Trends between faces are barely tested. No measured case had a halogen, a precursor or a large ligand, or was on Mo or a compound.", "A random 75 early fragments were searched again, about three times as hard and from another seed. In rev-vdW-DF2 that found a state over 0.1 eV lower (3% of a mean formation energy) in 6 of them, by at most 0.8 eV. The larger ones among them had had about 50 to 65 starts on PET-MAD, where later ones have 112."], "formation_energy_eV": {"reaction": "2 CH4(g) → CH3C* + 2.5 H2(g)", "rev-vdW-DF2": 0.78, "r²SCAN+rVV10": 0.79, "optB88-vdW": 0.83, "RPBE": 1.48, "range": "0.70 eV, 72% of their mean size (0.05 eV without RPBE)", "signs": "agree"}, "in_rev-vdW-DF2": {"bonded": "C to 3 Pt", "bonds_to_the_slab_Å": {"C1–Pt(s)": [2.0, 2.0, 2.01]}, "own_bonds_Å": {"C1–C2": 1.49, "C2–H3": 1.1, "C2–H4": 1.1, "C2–H5": 1.1}, "bader_charge_e": -0.03, "bader_charges_e": {"C1": -0.2, "C2": 0.04, "H3": 0.05, "H4": 0.05, "H5": 0.05}, "work_function_eV": {"clean": 5.95, "with_it": 5.48}, "d_band_centre_of_the_bonded_atoms_when_clean_eV": -2.18, "largest_move_of_a_slab_atom_Å": 0.14, "wavenumbers_cm-1": "147 157 160 399 456 459 956 957 1090 1326 1392 1392 2925 2995 2996", "poses_and_their_eV_above_it_on_the_structures_mesh": [["C to 3 Pt", 0.0], ["C to 3 Pt", 0.1]], "structure_Å": "C1 0.00 0.00 1.27; C2 0.00 0.00 2.76; H3 -1.03 -0.12 3.14; H4 0.41 0.95 3.14; H5 0.61 -0.83 3.14; Pt(s) -0.65 -1.52 0.14; Pt(s) -0.99 1.32 0.14; Pt(s) 1.64 0.19 0.14"}, "run_times": ["a search for a fragment's poses with the learned potential PET-MAD (81 atoms): 361 s on 16 vCPUs (Intel Xeon).", "relaxations with a learned potential, and not DFT (81 atoms): 9 s on one shared H100.", "rev-vdW-DF2 relaxation of a slab, 3 runs (76 to 81 atoms): 85 to 108 s each on 16 vCPUs (AMD EPYC, Intel Xeon).", "rev-vdW-DF2 single point on a slab, with a search for lower electronic states, 3 runs (76 to 81 atoms): 46 to 482 s each on 16 vCPUs (AMD EPYC, Intel Xeon).", "r²SCAN+rVV10 single point on a slab, with a search for lower electronic states, 2 runs (76 to 81 atoms): 208 to 368 s each on 16 vCPUs (AMD EPYC, Intel Xeon).", "optB88-vdW single point on a slab, with a search for lower electronic states, 2 runs (76 to 81 atoms): 71 to 272 s each on 16 vCPUs (AMD EPYC, Intel Xeon).", "RPBE single point on a slab, with a search for lower electronic states, 2 runs (76 to 81 atoms): 78 to 83 s each on 16 vCPUs (AMD EPYC).", "rev-vdW-DF2 force constants of an adsorbate by finite differences in the DFT code (81 atoms): 651 s on 16 vCPUs (AMD EPYC)."]}